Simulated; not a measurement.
{"formula": "Ba4Mn3O10", "space_group": "Cmce", "property": "surface energy and band edges", "of": {"face": "(0 0 1)", "termination": "half a plane of O, with BaMnO2 at 1.33 Å, Ba at 1.78 Å, 2 O at 2.71 Å, Mn at 3.20 Å, 2 O at 3.68 Å, Ba at 4.62 Å, BaMnO2 at 5.07 Å, 2 O at 6.39 Å and Mn at 7.63 Å beneath it as cut"}, "method": {"name": "r²SCAN+U (U = 1.7 eV on Mn) on a slab, with HSE06 for the band edges that are marked so", "program": "dft", "known_error": "Magnets with a gap are untested, and on ten faces of other crystals ionisation energies were on average 0.8 eV too low in r²SCAN and 0.4 eV off in HSE06, and up to 1.7 and 1.1 too low. No slab in those tests had a U."}, "notes": ["The slab was started in the crystal's magnetic order, and no other was tried at the face.", "The band edges are the crystal's own, and leave out the face's states in the gap.", "The moments are sizes, for each element's outermost atoms, however deep those lie. Each is within a sphere whose radius is about 0.4 of its atom's shortest bond, so a change in that bond at the face changes the value by that alone.", "The cut leaves half of one plane on each side, and a face that ends in a whole plane can have very different values.", "The cut breaks 21.4 Ba–O (2.74 to 3.10 Å) and 5.4 Mn–O (1.89 Å) bonds per nm², for the two new faces together.", "With a U, the d or f electrons at a face may have several states, and no other was sought.", "The slab is bare and stoichiometric. A learned potential (PET-OMat) chose its cut and starting positions, from which r²SCAN+U relaxed it, with its middle held. A reconstruction may have been missed.", "The remaining notes are on the crystal's structure and ground state.", "In our tests on oxides, the gap in r²SCAN with a U missed measured ones by 0.5 eV on average, and was about as often too wide as too narrow.", "r²SCAN+U can choose the wrong magnetic order, or give one to a crystal that really has none."], "caution": "The crystal's structure or ground state is in some doubt; see the notes after the results.", "values": {"surface_energy_J_per_m2": 0.9, "ionisation_energy_eV": 5.75, "electron_affinity_eV": 3.31, "ionisation_energy_hse06_eV": 6.54, "electron_affinity_hse06_eV": 2.89, "gap_at_face_eV": 1.59, "filled_surface_states_above_valence_top_eV": 0.66, "empty_surface_states_below_conduction_bottom_eV": 0.2, "tensile_surface_stress_averaged_over_directions_N_per_m": 0.2, "outer_atoms_move_out_from_slab_middle_A": {"O": -0.28}, "moment_within_spheres_of_topmost_atoms_μB": {"Mn": 2.36}, "their_moment_within_spheres_in_the_crystal_μB": {"Mn": 2.46}}, "structure": {"cell": {"a": 5.692, "b": 13.131, "c": 12.782}, "sites": [["Ba", "8f", 0, 0.0385, 0.3587], ["Ba", "8f", 0, 0.2442, 0.111], ["Mn", "4a", 0, 0, 0], ["Mn", "8f", 0, 0.1239, 0.8472], ["O", "8e", 0.25, 0.383, 0.25], ["O", "8f", 0, 0.0331, 0.1447], ["O", "8f", 0, 0.2384, 0.3535], ["O", "16g", 0.2193, 0.1027, 0.9619]], "relaxed_in": "r²SCAN+U (U = 1.7 eV on Mn)", "starting_structure": "a calculated one from the Materials Project", "slab": {"atoms": 68, "thickness_A": 25.6, "surface_cell": {"a": 5.69, "b": 7.16, "gamma": 66.6}}}, "ground_state": {"method": "r²SCAN+U", "program": "dft", "energy_above_hull_meV_per_atom": 0, "magnetic_order": "antiferromagnetic"}, "notes_on_the_results": {"notes": ["The remaining notes are on the crystal's structure and ground state.", "In rougher runs, whose k-points may differ, another magnetic order lies only 2.0 meV per Mn above the one that is given, and has a gap in r²SCAN+U that is about 0.3 eV narrower."]}, "run_times": {"this_property": ["The learned potential PET-OMat, first guess at the structure, which DFT may not use (34 atoms): 8 s on 4 vCPUs (Intel Xeon).", "The learned potential PET-OMat, screening and relaxations of candidate slabs, 4 runs: from 1.7 min (at most 96 atoms, 1 face) to 7.4 min (at most 200 atoms, 10 faces) on 16 vCPUs, summing to 14 min.", "r²SCAN+U relaxation in a fixed cell, 7 runs (spin-polarised, cell with vacuum): from 50 s (34 atoms, 9 k-points, 6 steps) to 16 min (102 atoms, 21 k-points, 7 steps) on 16 vCPUs (AMD EPYC), summing to 32 min.", "r²SCAN+U single point, 15 runs (spin-polarised): from 18 s (34 atoms, 24 k-points) to 18 min (102 atoms, 40 k-points, cell with vacuum) on 16 vCPUs, summing to 65 min.", "r²SCAN+U single point with band energies, 4 runs (spin-polarised): from 16 s (34 atoms, 24 k-points, bands at 1 k-point) to 22 min (102 atoms, 40 k-points, bands at 18 k-points, cell with vacuum) on 16 vCPUs (AMD EPYC), summing to 30 min.", "HSE06 single point with band energies (34 atoms, 24 k-points, bands at 1 k-point, spin-polarised): 72 s on 32 vCPUs (AMD EPYC).", "HSE06 single point, 2 runs (spin-polarised, cell with vacuum): 2.1 min (34 atoms, 6 k-points) and 3.8 min (68 atoms, 3 k-points) on 16 vCPUs (AMD EPYC).", "Together these used 40 vCPU-hours.", "These runs were for 4 cuts of its faces together."]}}